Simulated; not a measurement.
{"title": "HCl breaking the Si–Si back bond of (*Si)(*SiH)₂SiCl, on Si(110), with one H on each top Si atom", "sort": "cleavage of a back bond", "process": "chemical etching, by neutral molecules or atoms in a vacuum, with no ions, light or solvent", "equation": "(*Si)(*SiH)₂SiCl + HCl(g) → (*SiH)₂SiCl₂ + *SiH", "notation": "A star marks an atom that is bound to the rest of the solid, a dot a dangling bond, and (g) one molecule or atom in the gas.", "surface": "Si(110), with one H on each top Si atom. On the reacting Si atom, Cl took the place of H.", "molecules": ["HCl, hydrogen chloride"], "series": [{"series": "A molecule breaks one of a surface atom's bonds (the proton's relay: none; the surface: Si(110), with one H on each top Si atom; the site: 1; the bond: to *Si (a back bond); the atom's end groups: Cl; the atom's bonds to the solid: 3)", "what_changes": "the etchant", "here": "HCl"}, {"series": "A molecule breaks one of a surface atom's bonds (the etchant: HCl; the proton's relay: none; the surface: Si(110), with one H on each top Si atom; the site: 1; the atom's end groups: Cl; the atom's bonds to the solid: 3; the kind of bond: one to the solid)", "what_changes": "the bond", "here": "to *Si (a back bond)"}, {"series": "A molecule breaks one of a surface atom's bonds (the etchant: HCl; the proton's relay: none; the surface: Si(110), with one H on each top Si atom; the site: 1; the bond: to *Si (a back bond); the atom's bonds to the solid: 3)", "what_changes": "the atom's end groups", "here": "Cl"}, {"series": "A molecule breaks one of a surface atom's bonds (the etchant: HCl; the proton's relay: none; the atom's end groups: Cl; the atom's bonds to the solid: 3; the kind of bond: one to the solid)", "what_changes": "the surface and its site, and where an atom has unlike bonds the one that breaks", "here": "Si(110), with one H on each top Si atom; site 1; (*Si)(*SiH)₂SiCl; bond to *Si (a back bond)"}, {"series": "A molecule breaks one of a surface atom's bonds (the etchant: HCl; the proton's relay: none; the surface: Si(110), with one H on each top Si atom; the site: 1; the atom's end groups at first: Cl; the kind of bond: one to the solid; the earlier steps' gas: HCl)", "what_changes": "the number of earlier steps on that atom, and where an atom has unlike bonds the one that breaks", "here": "0, (*Si)(*SiH)₂SiCl, bond to *Si (a back bond)"}, {"series": "A molecule breaks one of a surface atom's bonds (the etchant: HX; the proton's relay: none; the surface: Si(110), with one H on each top Si atom; the site: 1; the bond: to *Si (a back bond); the atom's end groups: X; the atom's bonds to the solid: 3)", "what_changes": "the halogen X", "here": "Cl"}], "method": {"slab": "The slab was cut from the bulk crystal, with 5 atomic layers and an H-capped back. The lowest layer and its H are held. For this record DFT relaxed all but the 24 held atoms of the slab's 84 (Si₆₀H₂₃Cl), in a periodic cell of 11.53 by 10.87 Å at 90° (1.25 nm²) that is 25 Å high. The cell's sides and the held atoms' places were set beforehand, with our DFT code, another plane-wave PAW code.", "dft": "Plane-wave PAW DFT in VASP 6.6.1, with a cutoff of 500 eV, a 2×2 mesh of k-points shifted from Γ by 0.5 and 0.5 of a step, Gaussian smearing of 0.01 eV and a dipole correction. Each gas is one molecule in a box, at the same cutoff. The PAW datasets are VASP's Cl_h, H_GW and Si, whose projectors are applied in real space on slabs. Structures were converged on r²SCAN+rVV10's own forces, to 0.03 eV/Å unless a doubt says otherwise, by our optimiser, in which a learned potential only chooses the next point. Each energy is then a single point from a fresh start, with its total moment held at a whole number. Where a closed shell on a slab had orbitals that polarise easily, or a narrow gap, a start with opposed moments was tried too, and a triplet if that won, if the gap was narrow or, in r²SCAN+rVV10, if one atom had filled and empty levels close together. A molecule with a small gap was tried at other total moments. Other methods began from r²SCAN+rVV10's moments, and on a slab kept an open shell's total. The lowest state is given, and that search can miss a lower one. The values in HSE06-D3(BJ), rev-vdW-DF2 and RPBE are such single points on r²SCAN+rVV10's structures, and not those methods' own minima or saddles. RPBE has no dispersion term, so can put a state that dispersion binds, as it does a large adsorbed molecule, far too high. Short launches in RPBE start each run, seed its spins, and print the charges of r²SCAN+rVV10's orbitals, which they then hold still. Their energies and forces, of which VASP can warn, aren't used. HSE06's exact exchange is on VASP's coarser grid (PRECFOCK = Fast), which by an estimate puts about 1% of such cases off by 0.02 to 0.05 eV, or over 10% of a small value.", "search": "Paths were searched with the potential PET-MAD (PET-MAD-S 1.6, learned from r²SCAN without spin), with D3(BJ) added. From 1 choice of reacting atoms it relaxed 110 poses with the bonds half made, tried to climb from 16 of them to saddles, and drove the bonds from 10 other starts, and found 8 paths, repeats included. 3 of the lowest paths were then tried in DFT. The record gives one that runs downhill from the gas if there is one, and otherwise the lowest, preferring those without side reactions. Each saddle has a negative curvature in DFT, and was followed down on both sides. A lower path, or another reaction altogether, may exist. Any barrier between the gas and the path's start wasn't searched for in DFT. Beside those counts, a second search from 33 new starts, with another learned potential, offered DFT one further path. The lowest product was also sought by a second search, from new starts.", "clusters": "A value “on a cluster” is the slab's in HSE06-D3(BJ), plus the named method's less HSE06-D3(BJ)'s on H16Cl2Si7, which is cut from each structure around the reacting atoms, with H on its 13 cut bonds. A gas is its own cluster. Those runs are PySCF's, all-electron and scalar-relativistic (X2C), with density fitting and no counterpoise correction. The functionals are in x2c-TZVPPall with added diffuse functions, and the VV10 and rVV10 terms are evaluated on densities that were converged without them. CCSD(T) is on restricted Hartree–Fock orbitals in x2c-TZVPPall, with a frozen core, and without the empty natural orbitals that MP2 and HSE06 hardly fill. MP2 adds those orbitals and the step to x2c-QZVPPall with diffuse functions, without extrapolating. Whatever the cluster leaves out, such as most of a molecule's binding by dispersion, stays the hybrid's. As a test of the cut, the change from r²SCAN+rVV10 to HSE06-D3(BJ) in the barrier differs by 0.05 eV between cluster and slab, or 2% of that value. In six steps of deposition, ωB97M-V's values on a cluster lay a mean 0.07 eV (6%) from its values on the whole slab in our DFT code, mostly binding more, and 0.19 eV (25%) for one adsorption.", "zero_point_terms": "They are harmonic, from the vibrations of 12 atoms at and around the reacting bonds, with all the others held. DFT's are from central differences of 0.03 Å, which soften the turning of an X–H, so that a free H₂'s or HF's reads up to about 200i cm⁻¹. "}, "known_errors": ["Where 17 saddles from the same search were set against experiments, mostly for small molecules on silicon and metals, r²SCAN+rVV10's energy from the gas was off by 0.38 eV on average (70% of their mean size), and too low in 16. Against seven measured activation energies of eliminations from silanes, halodisilanes and germanes in the gas, r²SCAN+rVV10 with zero-point terms was off by 0.18 eV on average (8%), and missed our mark on the changes between like reactions (0.28 eV off, or about 100% of their mean size). On those molecules ωB97M-V (7%) and CCSD(T) (5%) met our marks. The highest step of one atom's removal didn't predict the measured activation energies of eight whole etches of Si and SiO₂, and missed our mark. Three of those, all by halogens or their atoms, had a stage for which no path to a stable product was found, and the other five were off by 0.8 eV on average (about 80%). These checks, and any counts of repeated searches, are from calculations in our DFT code, another code. The quickest 26 of 28 steps that were searched afresh in both codes had the same sort of outcome, though in one a search found only a part of the path. Their r²SCAN+rVV10 barriers and other energies differed by a mean 0.018 eV (under 2%), and by at most 0.05 eV but for two reaction energies (0.13 and 0.28 eV), whose searches probably found different products. The other 2 weren't compared.", "In a random 44 steps with a whole barrier, a harder search from another seed moved that by a mean 0.04 eV (3%), and lowered no highest saddle by over 0.05 eV, but in two it found only a barrier 0.3 or 0.5 eV (5 or 48%) higher. Of eight with a partial or stray path, it lowered one by 1.05 eV (75% of those barriers' mean). Of 11 with no barrier, it gave a saddle in one. ", "Energies are electronic ones, extrapolated to no smearing, with no zero-point, thermal or entropy terms and no spin–orbit coupling. They hold for this slab and coverage, and the slab's size wasn't varied for this case."], "reacting_bonds": {"mechanism_searched": "The reacting Si atom gains Cl, and the Si atom from which it parts gains H.", "site_and_mechanism": "directly", "bonds_to_form": ["Si49–Cl85", "Si46–H86"], "bonds_to_break": ["Cl85–H86", "Si49–Si46"]}, "outcome": "One saddle was found on the path.", "values": [{"quantity": "barrier", "definition": "The energy of the saddle less that of the adsorbed complex. The path itself starts 0.04 eV above the latter, and no barrier between those two was calculated.", "eV": {"r²SCAN+rVV10": 2.27, "CCSD(T) on a cluster": 2.52, "HSE06-D3(BJ)": 2.28, "rev-vdW-DF2": 2.11, "RPBE": 2.44, "ωB97M-V on a cluster": 2.4}, "agreement": "The slab's 3 methods with dispersion span 0.17 eV, or 7% of r²SCAN+rVV10's value.", "zero_point_term_to_add_eV": {"r²SCAN+rVV10": -0.05}}, {"quantity": "saddle's energy from the gas", "definition": "The energy of the saddle less that of the reactants apart. It's negative where the saddle lies below the gas's level.", "eV": {"r²SCAN+rVV10": 2.09, "CCSD(T) on a cluster": 2.35, "HSE06-D3(BJ)": 2.07, "rev-vdW-DF2": 1.93, "RPBE": 2.44, "ωB97M-V on a cluster": 2.23}, "agreement": "The slab's 3 methods with dispersion agree on the sign, and span 0.16 eV, or 8% of r²SCAN+rVV10's value. RPBE, without dispersion, has the same sign as r²SCAN+rVV10.", "zero_point_term_to_add_eV": {"r²SCAN+rVV10": -0.03}}, {"quantity": "reverse barrier", "definition": "The energy of the saddle less that of the path's end.", "eV": {"r²SCAN+rVV10": 2.56, "CCSD(T) on a cluster": 2.73, "HSE06-D3(BJ)": 2.43, "rev-vdW-DF2": 2.37, "RPBE": 2.54, "ωB97M-V on a cluster": 2.73}, "agreement": "The slab's 3 methods with dispersion span 0.19 eV, or 7% of r²SCAN+rVV10's value.", "zero_point_term_to_add_eV": {"r²SCAN+rVV10": -0.08}}, {"quantity": "adsorption energy", "definition": "The energy of the adsorbed complex less that of the reactants apart. It's negative where the gas binds, before it reacts. Only places near the reacting sites were searched.", "eV": {"r²SCAN+rVV10": -0.17, "CCSD(T) on a cluster": -0.17, "HSE06-D3(BJ)": -0.2, "rev-vdW-DF2": -0.18, "RPBE": 0.0, "ωB97M-V on a cluster": -0.17}, "agreement": "The slab's 3 methods with dispersion agree on the sign, and span 0.03 eV, or 18% of r²SCAN+rVV10's value.", "zero_point_term_to_add_eV": {"r²SCAN+rVV10": 0.02}}, {"quantity": "reaction energy", "definition": "The energy of the path's end less that of the reactants apart. It's negative where the step releases energy. The product is the minimum in which this path ends, and may not be the lowest.", "eV": {"r²SCAN+rVV10": -0.46, "CCSD(T) on a cluster": -0.39, "HSE06-D3(BJ)": -0.36, "rev-vdW-DF2": -0.44, "RPBE": -0.1, "ωB97M-V on a cluster": -0.5}, "agreement": "The slab's 3 methods with dispersion agree on the sign, and span 0.10 eV, or 22% of r²SCAN+rVV10's value. RPBE, without dispersion, has the same sign as r²SCAN+rVV10.", "zero_point_term_to_add_eV": {"r²SCAN+rVV10": 0.06}}], "rate_constants": {"about": "log₁₀ of rates in s⁻¹ over one saddle at one site, by harmonic transition-state theory. Each takes its method's energies, and r²SCAN+rVV10's quantum vibrations of the atoms that the zero-point terms cover, with those under 50 cm⁻¹ raised to that. The spread is that of the methods with dispersion. It isn't the whole error, since tunnelling, other paths, anharmonic motion and the other atoms' entropy are left out. None is given where a barrier is too low for the theory, or from a molecule that the method binds by under 3kT. They haven't been checked against measurements, and aren't rates of growth or etching.", "tables": [{"of": "From the gas over the saddle. It's for a free site and an ideal gas at 1 Torr, and holds while adsorbed molecules mostly desorb again. None is given where they would mostly fill the site.", "rates": [{"celsius": 25, "log10_per_second": {"r²SCAN+rVV10": -31.8, "CCSD(T) on a cluster": -36.1, "HSE06-D3(BJ)": -31.5, "rev-vdW-DF2": -29.0, "RPBE": -37.7, "ωB97M-V on a cluster": -34.1}, "spread_in_decades": 7.1}, {"celsius": 250, "log10_per_second": {"r²SCAN+rVV10": -16.6, "CCSD(T) on a cluster": -19.1, "HSE06-D3(BJ)": -16.4, "rev-vdW-DF2": -15.0, "RPBE": -19.9, "ωB97M-V on a cluster": -17.9}, "spread_in_decades": 4.1}, {"celsius": 600, "log10_per_second": {"r²SCAN+rVV10": -8.4, "CCSD(T) on a cluster": -9.9, "HSE06-D3(BJ)": -8.3, "rev-vdW-DF2": -7.4, "RPBE": -10.4, "ωB97M-V on a cluster": -9.2}, "spread_in_decades": 2.5}]}, {"of": "From the adsorbed complex over the saddle. The molecule can desorb instead, so this doesn't rank gases by how readily they react.", "rates": [{"celsius": 25, "log10_per_second": {"r²SCAN+rVV10": -25.4, "CCSD(T) on a cluster": -29.7, "HSE06-D3(BJ)": -25.5, "rev-vdW-DF2": -22.7, "RPBE": null, "ωB97M-V on a cluster": -27.7}, "spread_in_decades": 7.0}, {"celsius": 250, "log10_per_second": {"r²SCAN+rVV10": -9.2, "CCSD(T) on a cluster": -11.7, "HSE06-D3(BJ)": -9.3, "rev-vdW-DF2": -7.7, "RPBE": null, "ωB97M-V on a cluster": -10.6}, "spread_in_decades": 4.0}]}, {"of": "Backwards from the path's end over the saddle.", "rates": [{"celsius": 25, "log10_per_second": {"r²SCAN+rVV10": -28.9, "CCSD(T) on a cluster": -31.9, "HSE06-D3(BJ)": -26.8, "rev-vdW-DF2": -25.7, "RPBE": -28.6, "ωB97M-V on a cluster": -31.8}, "spread_in_decades": 6.2}, {"celsius": 250, "log10_per_second": {"r²SCAN+rVV10": -10.6, "CCSD(T) on a cluster": -12.3, "HSE06-D3(BJ)": -9.4, "rev-vdW-DF2": -8.8, "RPBE": -10.5, "ωB97M-V on a cluster": -12.3}, "spread_in_decades": 3.5}, {"celsius": 600, "log10_per_second": {"r²SCAN+rVV10": -0.8, "CCSD(T) on a cluster": -1.9, "HSE06-D3(BJ)": -0.1, "rev-vdW-DF2": 0.3, "RPBE": -0.7, "ωB97M-V on a cluster": -1.8}, "spread_in_decades": 2.2}]}]}, "notes": ["A separate search over sites and conformers found no product of this equation alone that lies more than 0.05 eV below this path's."], "states": {"about": "All of these are r²SCAN+rVV10's, unless a key names another method. An atom's number is its place in the cell, and a bonded neighbour is any atom within about 1.3 times the sum of the covalent radii, which at a saddle can be a mere contact. Energies count from the surface before the step, with any arriving gas far away. An imaginary wavenumber is from DFT's curvature along a direction that the optimiser's model gave, so its size is roughly a lower limit. Stiff vibrations are the harmonic ones above 1300 cm⁻¹, of the atoms around the reacting bonds alone. A slab's gap and edges are those of the whole thin slab at its k-points, surface states and underside included, so they aren't the material's own. Those points omit Γ, so they can overstate even the slab's gap, and serve only to compare states. Where a molecule has no bound empty level, its LUMO is a state of its box. The dipole is the whole cell's, and is positive where its positive end is on top. Bader's charges are left out where their basins were doubtful, and on a slab with covalent bonds between like atoms, where their signs can mislead. Hirshfeld's are on another scale, and are usually several times smaller. ", "in_order": [{"state": "the surface before the step", "is": "a minimum", "lengths_Å": {"Si49–Si46": 2.35}, "stiff_vibrations_per_cm": [2151, 2153], "bonded_neighbours_Å": {"Si46": "Si49 2.35, Si39 2.35, Si37 2.36, Si28 2.36", "Si49": "Cl84 2.09, Si58 2.34, Si56 2.34, Si46 2.35"}, "hirshfeld_charges_e": {"Si46": 0.0, "Si49": 0.1}, "gap_eV": {"r²SCAN+rVV10": 2.08, "HSE06-D3(BJ)": 2.51}, "band_edges_from_the_vacuum_eV": {"r²SCAN+rVV10": {"highest_filled": -5.47, "lowest_empty": -3.39}, "HSE06-D3(BJ)": {"highest_filled": -5.71, "lowest_empty": -3.2}}, "dipole_e_Å": -0.11}, {"state": "the arriving gas", "is": "a molecule of HCl", "lengths_Å": {"Cl85–H86": 1.28}, "stiff_vibrations_per_cm": [2979], "bonded_neighbours_Å": {"Cl85": "H86 1.28", "H86": "Cl85 1.28"}, "hirshfeld_charges_e": {"Cl85": -0.11, "H86": 0.11}, "homo_lumo_gap_eV": {"r²SCAN+rVV10": 7.79, "HSE06-D3(BJ)": 8.3}}, {"state": "the adsorbed complex", "is": "a minimum off the path, the lowest that was found with the gas whole, which may lie at another site", "energy_eV": -0.17, "lengths_Å": {"Cl85–H86": 1.29, "H86–Cl84": 2.46, "Cl85–H74": 2.99}, "stiff_vibrations_per_cm": [2152, 2155, 2844], "bonded_neighbours_Å": {"H74": "Si51 1.49", "Cl84": "Si49 2.11", "Cl85": "H86 1.29", "H86": "Cl85 1.29"}, "hirshfeld_charges_e": {"H74": -0.07, "Cl84": -0.06, "Cl85": -0.11, "H86": 0.07}, "gap_eV": {"r²SCAN+rVV10": 2.08, "HSE06-D3(BJ)": 2.51}, "dipole_e_Å": -0.31}, {"state": "the path's start", "is": "a minimum", "energy_eV": -0.13, "lengths_Å": {"Si49–Cl85": 5.88, "Si46–H86": 6.24, "Cl85–H86": 1.28, "Si49–Si46": 2.35}}, {"state": "the saddle", "is": "a saddle", "energy_eV": 2.09, "lengths_Å": {"Si49–Cl85": 2.4, "Si46–H86": 2.19, "Cl85–H86": 1.35, "Si49–Si46": 2.96}, "angles_deg": {"H86–Cl85–Si49": 79, "Si46–Si49–Cl85": 78, "Cl85–H86–Si46": 147, "Si49–Si46–H86": 56}, "imaginary_wavenumber_per_cm": 469, "stiff_vibrations_per_cm": [2053, 2157, 2159], "bonded_neighbours_Å": {"Si46": "Si28 2.37, Si39 2.39, Si37 2.39", "Si49": "Cl84 2.17, Cl85 2.40, Si58 2.33, Si56 2.33", "Cl85": "H86 1.35, Si49 2.40", "H86": "Cl85 1.35"}, "hirshfeld_charges_e": {"Si46": -0.06, "Si49": 0.15, "Cl85": 0.12, "H86": 0.07}, "gap_eV": {"r²SCAN+rVV10": 1.63, "HSE06-D3(BJ)": 2.09}, "dipole_e_Å": -0.12}, {"state": "the path's end", "is": "a minimum", "energy_eV": -0.46, "lengths_Å": {"Si49–Cl85": 2.07, "Si46–H86": 1.49, "Cl85–H86": 2.76, "Si49–Si46": 3.97}, "stiff_vibrations_per_cm": [2138, 2151, 2154], "bonded_neighbours_Å": {"Si46": "H86 1.49, Si28 2.33, Si37 2.35, Si39 2.35", "Si49": "Cl85 2.07, Cl84 2.07, Si56 2.38, Si58 2.38", "Cl85": "Si49 2.07", "H86": "Si46 1.49"}, "hirshfeld_charges_e": {"Si46": 0.06, "Si49": 0.2, "Cl85": -0.07, "H86": -0.09}, "gap_eV": {"r²SCAN+rVV10": 2.11, "HSE06-D3(BJ)": 2.54}, "dipole_e_Å": -0.25}]}, "structures": {"about": "Positions in Å of the reacting groups and the atoms that hold them, with the vacuum along +z. The minima and saddles are r²SCAN+rVV10's. The slab is periodic in its plane, so two bonded atoms may be printed a cell apart.", "the path's start": "Si28 5.77 4.08 11.05; Si37 3.84 1.36 12.98; Si39 7.69 1.36 12.97; Si46 5.77 2.71 12.97; Si49 5.77 4.14 14.85; Si56 3.83 5.45 14.86; Si58 7.70 5.45 14.86; Cl84 5.77 3.01 16.60; Cl85 5.93 -0.33 18.65; H86 5.88 -1.27 17.77", "the saddle": "Si28 5.76 4.06 11.10; Si37 3.90 1.40 12.99; Si39 7.63 1.40 12.99; Si46 5.77 2.89 13.16; Si49 5.77 4.73 15.48; Si56 3.68 5.59 14.90; Si58 7.86 5.59 14.90; Cl84 5.78 5.48 17.52; Cl85 5.76 2.58 16.55; H86 5.75 2.22 15.25", "the path's end": "Si28 5.77 4.08 11.00; Si37 3.84 1.35 12.96; Si39 7.69 1.35 12.96; Si46 5.77 2.69 12.87; Si49 5.77 5.05 16.07; Si56 3.71 5.63 15.02; Si58 7.82 5.63 15.02; Cl84 5.77 6.18 17.81; Cl85 5.77 3.09 16.73; H86 5.77 3.64 14.03"}, "run_times": ["search for the step's paths with the learned potential PET-MAD and D3(BJ) (86 atoms): 1,328 s on 16 vCPUs (AMD EPYC).", "starts for a second search with the learned potential PET-MAD and D3(BJ) (86 atoms): 404 s on 8 vCPUs (AMD EPYC).", "searches for saddles and their ends with a learned potential, and not DFT (86 atoms): 63 s on one shared H100.", "single points on a second search's paths with the learned potential PET-MAD and D3(BJ) (86 atoms): 46 s on 4 vCPUs (AMD EPYC).", "search for the lowest product with the learned potential PET-MAD and D3(BJ) (86 atoms): 225 s on 16 vCPUs (AMD EPYC).", "first guesses at the step's saddles with the learned potential PET-MAD and D3(BJ) (86 atoms): 352 s on 16 vCPUs (AMD EPYC).", "relaxations with a learned potential, and not DFT (86 atoms): 29 s on one shared H100.", "checks of the proposed structures with the learned potential PET-MAD and D3(BJ) (86 atoms): 19 s on 8 vCPUs (AMD EPYC).", "single points of a molecule or a capped cluster in HSE06-D3(BJ), ωB97M-V, r²SCAN+rVV10, in a triple-zeta basis, in PySCF, 5 runs (2 to 25 atoms): 6 to 266 s each on 8 vCPUs (AMD EPYC).", "CCSD(T) of a molecule or a capped cluster in a triple-zeta basis, with MP2 in a quadruple-zeta one, in PySCF, 4 runs (23 to 25 atoms): 687 to 1,887 s each on 16 vCPUs (AMD EPYC, Intel Xeon).", "CCSD(T) of a molecule or a capped cluster in a triple-zeta basis, with MP2 in a quadruple-zeta one, in PySCF (2 atoms): 8 s on 8 vCPUs (AMD EPYC)."]}